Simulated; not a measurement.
{"formula": "MnSbSe2Br", "space_group": "Pnma", "property": "electronic permittivity and Born charges", "method": {"name": "HSE06 perturbation theory, with the ions held, on the structure from r²SCAN+rVV10, in its magnetic order and averaged over that order's domains", "program": "dft", "known_error": "In our tests of HSE06 on 15 magnetic insulators, beside four in which it gave no value or didn't finish, the electronic permittivity was typically 6% from the measured one, and no crystal's mean error was much over 10%, except in two compounds of Eu, whose values were 20 and 51% too high."}, "notes": ["The indices and the reflectance, at normal incidence, hold well below the gap and above the vibrations, and the polarisability is by Clausius and Mossotti's relation. A single permittivity is a mean over directions, and the single index and the reflectance follow from the mean electronic permittivity. The principal indices are listed lowest first, and the birefringence is their spread.", "Tensors have x along a and y in the plane of a and b, and a Born tensor is that of the atom at its site's listed position, with a row for each direction of the field. An element's sites are numbered in the structure's order.", "The structure's stability wasn't tested in HSE06.", "The values leave out spin–orbit coupling.", "The remaining notes are on the crystal's structure and ground state.", "Without a U, the gap in r²SCAN+rVV10 of a compound with moments on an open d shell can be several times too narrow.", "r²SCAN+rVV10 can choose the wrong magnetic order, or give one to a crystal that really has none."], "caution": "Some of these results are doubtful; see the notes after them.", "structure": {"cell": {"a": 9.896, "b": 3.964, "c": 12.817}, "sites": [["Mn", "4c", 0.0032, 0.25, 0.2359], ["Sb", "4c", 0.3124, 0.25, 0.9621], ["Se", "4c", 0.0558, 0.25, 0.6168], ["Se", "4c", 0.2463, 0.25, 0.3219], ["Br", "4c", 0.4338, 0.25, 0.6108]], "relaxed_in": "r²SCAN+rVV10", "starting_structure": "a measured one from the Crystallography Open Database"}, "values": {"electronic_permittivity": 8.6, "refractive_index": 2.93, "principal_refractive_indices": [2.693, 2.818, 3.259], "birefringence": 0.566, "reflectance_below_the_gap": 0.242, "electronic_polarisability_Å3_per_formula_unit": 21.5, "electronic_permittivity_tensor": [[7.25, 0, 0], [0, 10.6, 0], [0, 0, 7.94]], "born_charges_e": [{"site": "Mn", "mean": 2.81, "tensor": [[2.45, 0, 0.28], [0, 2.85, 0], [1.0, 0, 3.13]]}, {"site": "Sb", "mean": 3.96, "tensor": [[2.81, 0, 0.48], [0, 6.08, 0], [0.72, 0, 3.0]]}, {"site": "Se1", "mean": -2.55, "tensor": [[-1.84, 0, 0.01], [0, -3.36, 0], [0.56, 0, -2.44]]}, {"site": "Se2", "mean": -2.49, "tensor": [[-1.85, 0, 0.74], [0, -3.72, 0], [0.83, 0, -1.91]]}, {"site": "Br", "mean": -1.74, "tensor": [[-1.57, 0, -0.67], [0, -1.86, 0], [-0.28, 0, -1.79]]}]}, "ground_state": {"method": "r²SCAN+rVV10", "program": "dft", "energy_above_hull_meV_per_atom": 0, "magnetic_order": "antiferromagnetic"}, "notes_on_the_results": {"notes": ["Those differ slightly, which adds to the error of any difference between the runs, and can by itself fail a check.", "The field's first k-mesh was too coarse, so HSE06's response is from a finer one.", "Where the gap without exact exchange is narrow or closed, as it is here, HSE06's electronic permittivity can be far off."]}, "run_times": {"this_property": ["HSE06 single point (40 atoms, 6 k-points, spin-polarised): 2.1 min on 16 vCPUs (AMD EPYC).", "HSE06 DFPT permittivity and Born charges with their ground state (40 atoms, 6 k-points, spin-polarised): 2.5 h on 32 vCPUs (AMD EPYC).", "PBEsol+U single point, 2 runs (40 atoms, spin-polarised): 12 s (12 k-points) and 25 s (40 k-points) on 16 vCPUs.", "PBEsol+U single point with band energies, 5 runs (40 atoms, 40 k-points, spin-polarised): from 34 s (bands at 9 k-points) to 81 s (bands at 48 k-points) on 16 vCPUs (AMD EPYC), summing to 3.9 min.", "PBEsol+U DFPT permittivity and Born charges with their ground state (40 atoms, 6 k-points, spin-polarised): 14 min on 16 vCPUs (AMD EPYC).", "PBEsol+U DFPT permittivity and Born charges with their ground state (40 atoms, 24 k-points, further k-points of its own for the field's response, spin-polarised): 7.6 min on 16 vCPUs (AMD EPYC).", "HSE06 DFPT permittivity and Born charges with their ground state (40 atoms, 24 k-points, further k-points of its own for the field's response, spin-polarised): 6.0 h on 32 vCPUs (Intel Xeon).", "Together these used 279 vCPU-hours."]}}